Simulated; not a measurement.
{"formula": "Sr2Pt4GaSb3", "space_group": "P-4m2", "property": "orbital make-up of the electronic states", "method": {"name": "r²SCAN, with Löwdin's projections of the states", "program": "our DFT code", "known_error": "In our tests on 61 crystals, our DFT code and VASP agreed within 0.05 eV on a centre and 1 point on a share nine times in ten, but another choice of orbitals often changes a share by 10 to 60% of itself, and typically moves a centre by 0.1 eV, or by 0.3 for an early metal's d and 0.7 for a metal's p."}, "notes": ["Our DFT code projects the states on free atoms' orbitals, made orthogonal by Löwdin's method, and our own script averages over energy, so counts and shares are approximate.", "A shell's centre is the mean energy of the middle 80% of its filled states, over all its element's atoms, and its marks are the means around their 10% and 90% points. Its count includes its share of the bonds, so a formally empty shell has one too.", "Energies are from the Fermi level, and states are counted down to −12 eV, or −17 for Ga 4s, Ga 4p, Sb 5s and Sb 5p. A shell may have gaps between its marks, so its centre is a mean and needn't be a level. Weight in a distant band can pull a mark far out, and the centre too.", "Densities of states are of both spins, and are converged to about 5%, except beside narrow peaks and in dips. Those at the Fermi level are averaged over about 0.1 eV, so beside a steep edge they take in its tail.", "The rest of the states lies in shells that aren't named, such as most elements' outer s, or in no orbital, as between the atoms. Most metals' empty p shells aren't projected on, so their neighbours' counts and shares take in part of that weight.", "The empty d shell of Sr is projected on for the shares, and not for the counts.", "The d shell of Sr is wide enough to take in part of the neighbours' states, so its weight at the Fermi level can be too high.", "These states are calculated without spin–orbit coupling, which would split Pt 5d and Sb 5p."], "values": {"filled_shells": {"Pt 5d": {"electrons_per_atom": 9.2, "centre_eV": -3.6, "lower_mark_eV": -5.4, "upper_mark_eV": -1.7}, "Ga 4s": {"electrons_per_atom": 1.4, "centre_eV": -6.51, "lower_mark_eV": -8.6, "upper_mark_eV": -1.6}, "Ga 4p": {"electrons_per_atom": 2.3, "centre_eV": -3.23, "lower_mark_eV": null, "upper_mark_eV": -0.4}, "Sb 5s": {"electrons_per_atom": 1.6, "centre_eV": -10.23, "lower_mark_eV": -11.4, "upper_mark_eV": -3.6}, "Sb 5p": {"electrons_per_atom": 3.6, "centre_eV": -3.99, "lower_mark_eV": -6.3, "upper_mark_eV": -0.7}}, "states_at_the_fermi_level_per_eV_per_atom": 0.49, "mean_states_per_eV_per_atom_in_ranges_from_the_fermi_level": {"−1.5 to 0 eV": 0.5, "−0.3 to 0 eV": 0.46, "0 to 0.3 eV": 0.44, "0 to 1.5 eV": 0.34}, "shares_at_the_fermi_level_percent": {"Pt 5d": 29, "Sb 5p": 28, "Sr 4d": 19, "Ga 4p": 10, "Sb 5s": 3, "Ga 4s": 2, "the rest": 9}, "states_at_the_fermi_level_per_eV_per_atom_of_its_element": {"Sr 4d": 0.46, "Pt 5d": 0.36, "Ga 4s": 0.083, "Ga 4p": 0.51, "Sb 5s": 0.053, "Sb 5p": 0.46}}, "structure": {"cell": {"a": 4.604, "c": 10.556}, "sites": [["Sr", "2g", 0, 0.5, 0.2496], ["Pt", "1a", 0, 0, 0], ["Pt", "1b", 0.5, 0.5, 0], ["Pt", "2g", 0, 0.5, 0.6188], ["Ga", "1c", 0.5, 0.5, 0.5], ["Sb", "1d", 0, 0, 0.5], ["Sb", "2g", 0, 0.5, 0.8698]], "relaxed_in": "r²SCAN", "starting_structure": "a calculated one from the Alexandria database"}, "ground_state": {"method": "r²SCAN", "program": "our DFT code", "energy_above_hull_meV_per_atom": 28, "magnetic_order": "none"}, "notes_on_the_results": {"notes": ["Part of Ga 4p lies far down, among the s bands, which pull its lower mark down to −8.1 eV, so that isn't given as a value.", "Within 1.5 eV of the Fermi level the density of states, per eV and atom and averaged over about 0.1 eV, is highest (0.73) at −1.00 eV. Within 1.5 eV of the Fermi level it is lowest (0.25) at +1.25 eV."]}, "run_times": {"this_property": ["Our DFT code, r²SCAN single point with density of states, 2 runs (10 atoms, 256 k-points, 1,372-point k-mesh for the density of states): 38 to 40 s each on 16 vCPUs (AMD EPYC).", "Of these, the runs added for the analysis of the shells (methods run: r²SCAN) used 10 vCPU-minutes.", "Of these, the runs added for the analysis of the Fermi level (methods run: r²SCAN) used 11 vCPU-minutes.", "A calculation may also rest on runs that weren't added for it."]}}